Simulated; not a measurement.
{"material": "amorphous SiO₂/largely crystalline HfO₂ with an oxide layer of 75% Eu and 25% U", "family": "dipole layers between amorphous silica and largely crystalline hafnia", "design": {"dopant": "Eu", "codopant": "U", "share": 25}, "added_cations_1e14_per_cm2": {"Eu": 5.44, "U": 1.81}, "method": "Learned potentials made this structure. NEP89 quenched the two films, and PET-MAD relaxed them, and then, with every mass set to 25 u, melted the middle of the stack at 5000 K, held it at 3200 K for 4.5 ps, cooled it to 1400 K in 9 ps and then to 100 K, and relaxed it. r²SCAN in VASP at 420 eV (PAW, Γ point, dipole correction) then relaxed it for up to 12 steps, towards 0.12 eV/Å. Atoms tagged 0 stayed where the potentials put them, and those tagged 2 moved as one body. A threshold shift is the vacuum step of a blank, which is the same stack with a layer of HfO₂, less this stack's. The learned potential is poor for open 4f shells, so it melted Y in place of Eu, and only the DFT relaxation tells the two apart. There Eu is trivalent, with its 4f electrons held in the core, so their levels are left out of the gap. Our DFT code has no PAW file of Eu, Gd or Yb with 4f in the core, so VASP calculated these cells. The undoped ones are our DFT code's.", "check_against_measurements": "This method missed its check: for six elements, differences between mean shifts were 0.32 V off, where 0.25 was allowed and predicting no change gives 0.44. That supports a large change's direction, and not its size. The other quantities are unchecked. No measured shift was compared for Eu. No measured shift was compared for U.", "limits": "There is no silicon channel, gate metal or fixed charge, and the layer was put at the interface by hand. The potentials have no explicit long-range electrostatics. PET-MAD's energies favour large dipoles more than r²SCAN's do, so it probably exaggerates differences between layers. The slab's free faces can set its gap. The melt's height is fixed by an assumed volume for each oxide, which the added thickness mostly repeats.", "note": "This is one small glass. Its step scatters from glass to glass by 0.6 to 1.2 V, depending on the layer, so only the mean of many is a prediction. A state's shares are of its weight inside VASP's PAW spheres, and another division would give other shares.", "zero_of_the_shifts": "The blank only adds HfO₂ to HfO₂, which should shift nothing, yet its vacuum step lies 0.26 ± 0.05 V from that of the stack with no layer, for an unknown cause. So the zero of these shifts is unsure by about that much, and those from the blank were mostly more negative than the measured ones.", "threshold_shift_of_all_cells_V": {"mean": -0.337, "standard_error": 0.071, "cells": 123, "mean_from_the_stack_with_no_layer": -0.099}, "left_out_of_the_mean_because": "the gap was under 0.2 eV", "r2SCAN": {"vacuum_step_hafnia_less_silica_eV": 0.111, "slab_gap_eV": 0.06, "highest_filled_state_shares": {"O": 0.94, "Si": 0.0, "Hf": 0.06, "Eu": 0.0, "U": 0.0}, "lowest_empty_state_shares": {"O": 0.02, "Si": 0.0, "Hf": 0.0, "Eu": 0.0, "U": 0.97}, "threshold_shift_V": -1.737, "largest_force_left_eV_per_angstrom": 0.646, "dopants": {"Eu": {"effective_coordination_number": 5.45, "oxygen_bond_angstrom": 2.307, "share_of_its_oxygens_on_Si": 0.27, "share_of_its_oxygens_on_Hf": 0.62}, "U": {"effective_coordination_number": 4.28, "oxygen_bond_angstrom": 2.007, "share_of_its_oxygens_on_Si": 0.25, "share_of_its_oxygens_on_Hf": 0.25}}, "Si_O_Si_bridges": 43, "oxygens_on_one_Si": 11, "O_O_bonds": 0}, "structure_from_the_learned_potentials": {"cell_angstrom": [10.5, 10.5, 30.0], "elements": "O Si O O O O O O O O O O O Si Si Si O O Si Si O O O O Si Si O Si Si O Si O Si O O O O Si O Si Si O O O Si O O O O O Si O O O O O O O Si O Si O Si O O Si Si Si Si O O O O Hf O O O Hf O O O Hf O O Hf O O Hf Hf O O Hf O O O O Hf O O O O Hf Hf O Hf O Hf Hf O Hf O O O Hf O O Hf O O Hf O O O Hf Hf O Hf O O O O Hf Hf O O Hf O O O O O Hf O O Eu O O Eu Eu Eu O O O O O O O O O O O U Eu O U Eu O", "tags": "10011000111011110011001000001110011011000111110101101001111000011100110012112122211122112221111112212122222121121222112122112111221221122111222111111111111111111111111", "positions_angstrom": [[5.974, 0.184, 12.909], [8.002, 7.991, 6.313], [7.133, 3.147, 7.684], [7.798, 6.602, 9.741], [8.773, 4.101, 11.633], [8.863, 3.274, 5.776], [6.727, 7.056, 5.926], [1.797, 2.548, 8.763], [6.421, 7.855, 12.991], [2.557, 5.949, 11.363], [0.564, 4.658, 12.541], [3.029, 1.208, 6.849], [4.122, 1.637, 15.283], [1.381, 5.885, 15.563], [9.108, 2.521, 11.921], [2.087, 5.162, 12.74], [7.755, 9.486, 5.651], [6.931, 1.698, 5.427], [4.424, 3.641, 11.987], [4.142, 5.863, 16.792], [6.109, 5.636, 8.059], [7.339, 0.576, 7.788], [10.189, 2.052, 10.77], [2.779, 5.827, 8.665], [5.842, 5.8, 6.472], [6.678, 1.872, 8.554], [9.803, 2.257, 8.232], [6.895, 0.259, 6.229], [4.788, 9.403, 9.841], [5.59, 4.532, 12.599], [9.546, 5.212, 12.567], [10.271, 7.116, 8.444], [10.006, 3.238, 6.913], [4.36, 5.154, 20.102], [4.936, 2.072, 11.992], [5.298, 10.439, 6.231], [4.997, 6.058, 10.318], [6.324, 1.252, 11.425], [10.113, 4.796, 7.359], [2.876, 5.554, 7.065], [8.895, 7.682, 9.103], [6.851, 2.173, 10.103], [7.821, 1.52, 12.125], [5.778, 10.476, 10.512], [9.886, 8.359, 11.774], [7.683, 7.522, 15.248], [8.03, 8.326, 7.898], [3.845, 3.887, 10.459], [1.516, 6.285, 6.48], [2.597, 6.356, 16.54], [1.925, 10.053, 10.972], [4.183, 9.732, 8.397], [0.078, 6.808, 15.864], [0.881, 2.665, 6.264], [4.234, 6.1, 6.341], [9.251, 8.685, 10.316], [2.03, 6.12, 14.037], [3.392, 9.322, 10.749], [3.503, 5.446, 10.118], [3.01, 3.944, 6.872], [10.464, 6.344, 7.02], [6.355, 4.455, 5.657], [4.367, 0.51, 7.434], [9.845, 2.289, 13.366], [1.145, 0.272, 9.707], [6.195, 6.606, 9.388], [2.219, 2.569, 7.183], [7.271, 3.165, 6.071], [0.459, 1.778, 9.367], [5.739, 8.163, 9.467], [9.401, 7.14, 6.014], [5.075, 1.674, 8.337], [4.565, 6.969, 17.996], [9.337, 10.12, 24.145], [9.285, 9.274, 12.984], [7.594, 7.374, 20.821], [5.837, 8.657, 22.752], [9.263, 6.138, 20.375], [2.337, 0.88, 22.565], [2.338, 3.405, 22.753], [7.588, 0.914, 24.521], [7.844, 3.534, 18.585], [9.231, 9.046, 17.336], [9.948, 6.924, 18.607], [7.586, 7.538, 23.041], [4.086, 6.164, 24.512], [7.152, 5.041, 19.7], [0.425, 8.784, 18.532], [2.338, 10.122, 24.146], [4.088, 8.972, 24.572], [9.335, 0.874, 22.562], [0.66, 3.03, 19.249], [7.363, 0.188, 18.151], [10.484, 0.473, 18.657], [0.559, 6.844, 20.99], [5.848, 2.604, 18.539], [9.131, 0.718, 17.079], [4.088, 0.914, 24.516], [2.338, 8.655, 22.754], [0.968, 4.331, 15.738], [5.838, 6.131, 22.56], [2.499, 6.282, 20.496], [4.087, 2.289, 23.046], [9.337, 3.4, 22.756], [5.837, 4.874, 24.142], [7.584, 3.724, 24.571], [4.086, 7.54, 23.043], [7.701, 8.929, 19.186], [7.586, 8.972, 24.568], [3.794, 8.799, 18.426], [5.078, 6.016, 15.506], [0.589, 3.721, 24.571], [7.967, 2.134, 20.209], [5.838, 10.123, 24.145], [9.339, 8.651, 22.753], [0.585, 6.162, 24.521], [3.939, 3.436, 19.181], [4.143, 7.426, 20.951], [9.341, 6.124, 22.56], [9.328, 0.63, 20.539], [2.332, 6.128, 22.562], [4.088, 3.724, 24.571], [9.605, 4.328, 19.717], [8.784, 6.852, 16.862], [0.587, 7.535, 23.046], [7.219, 7.245, 18.213], [5.814, 6.584, 19.894], [9.665, 9.135, 20.061], [0.588, 8.971, 24.573], [7.587, 6.165, 24.513], [7.96, 10.466, 15.274], [2.337, 4.872, 24.144], [7.586, 2.287, 23.047], [7.556, 10.184, 20.811], [2.19, 7.998, 19.382], [0.588, 2.286, 23.045], [5.837, 3.406, 22.751], [5.584, 8.97, 19.462], [4.234, 2.239, 20.802], [0.384, 2.017, 20.901], [5.84, 0.88, 22.564], [9.337, 4.872, 24.145], [0.585, 0.912, 24.517], [8.746, 5.099, 13.979], [5.857, 0.88, 20.156], [8.347, 4.905, 16.946], [9.639, 6.778, 12.068], [5.873, 1.174, 16.712], [6.509, 5.816, 14.021], [2.31, 0.946, 16.727], [0.128, 1.087, 15.728], [3.062, 3.851, 12.909], [4.193, 4.388, 17.391], [2.032, 9.446, 17.405], [4.276, 0.22, 17.912], [2.169, 0.612, 12.196], [9.736, 2.694, 17.808], [1.964, 4.511, 19.668], [2.347, 2.349, 18.344], [5.245, 9.752, 15.084], [2.341, 10.31, 14.631], [4.023, 0.33, 13.74], [9.528, 3.504, 15.514], [7.772, 2.261, 16.508], [7.179, 9.183, 14.11], [0.346, 0.369, 13.665], [0.931, 8.928, 11.678]]}, "structure_after_r2SCAN": {"cell_angstrom": [10.5, 10.5, 30.0], "elements": "O Si O O O O O O O O O O O Si Si Si O O Si Si O O O O Si Si O Si Si O Si O Si O O O O Si O Si Si O O O Si O O O O O Si O O O O O O O Si O Si O Si O O Si Si Si Si O O O O Hf O O O Hf O O O Hf O O Hf O O Hf Hf O O Hf O O O O Hf O O O O Hf Hf O Hf O Hf Hf O Hf O O O Hf O O Hf O O Hf O O O Hf Hf O Hf O O O O Hf Hf O O Hf O O O O O Hf O O Eu O O Eu Eu Eu O O O O O O O O O O O U Eu O U Eu O", "tags": "10011000111011110011001000001110011011000111110101101001111000011100110012112122211122112221111112212122222121121222112122112111221221122111222111111111111111111111111", "positions_angstrom": [[6.067, -0.002, 12.777], [8.002, 7.991, 6.313], [7.133, 3.147, 7.684], [7.825, 6.585, 9.754], [8.884, 3.977, 11.482], [8.863, 3.274, 5.776], [6.727, 7.056, 5.926], [1.797, 2.548, 8.763], [6.584, 7.686, 12.792], [2.632, 5.854, 11.33], [0.688, 4.492, 12.416], [3.029, 1.208, 6.849], [4.216, 1.335, 15.09], [1.556, 5.509, 15.486], [9.156, 2.402, 11.842], [2.197, 5.003, 12.673], [7.755, 9.486, 5.651], [6.931, 1.698, 5.427], [4.522, 3.481, 11.825], [4.318, 5.537, 16.721], [6.109, 5.636, 8.059], [7.339, 0.576, 7.788], [10.235, 1.835, 10.737], [2.779, 5.827, 8.665], [5.842, 5.8, 6.472], [6.678, 1.872, 8.554], [9.803, 2.257, 8.232], [6.895, 0.259, 6.229], [4.875, 9.347, 9.779], [5.754, 4.319, 12.371], [9.688, 5.078, 12.418], [10.271, 7.116, 8.444], [10.006, 3.238, 6.913], [4.533, 4.924, 20.011], [4.976, 1.888, 11.885], [5.298, 10.439, 6.231], [5.03, 6.055, 10.337], [6.402, 1.143, 11.349], [10.113, 4.796, 7.359], [2.876, 5.554, 7.065], [8.895, 7.682, 9.103], [6.884, 2.167, 10.095], [7.901, 1.353, 12.04], [5.938, 10.381, 10.384], [10.005, 8.219, 11.667], [7.799, 7.38, 15.098], [8.03, 8.326, 7.898], [3.948, 3.821, 10.31], [1.516, 6.285, 6.48], [2.732, 5.888, 16.528], [2.018, 9.988, 10.862], [4.183, 9.732, 8.397], [0.222, 6.386, 15.796], [0.881, 2.665, 6.264], [4.234, 6.1, 6.341], [9.268, 8.69, 10.298], [2.172, 5.936, 13.984], [3.518, 9.271, 10.753], [3.562, 5.394, 10.075], [3.01, 3.944, 6.872], [10.464, 6.344, 7.02], [6.355, 4.455, 5.657], [4.367, 0.51, 7.434], [9.878, 2.189, 13.286], [1.252, 0.205, 9.59], [6.227, 6.568, 9.387], [2.219, 2.569, 7.183], [7.271, 3.165, 6.071], [0.49, 1.705, 9.316], [5.765, 8.107, 9.332], [9.401, 7.14, 6.014], [5.075, 1.674, 8.337], [4.716, 6.683, 17.887], [9.524, 9.867, 23.961], [9.395, 9.047, 12.927], [7.808, 7.1, 20.66], [6.024, 8.403, 22.568], [9.45, 5.854, 20.247], [2.524, 0.626, 22.381], [2.525, 3.152, 22.569], [7.774, 0.66, 24.337], [8.028, 3.266, 18.5], [9.424, 8.741, 17.11], [10.057, 6.657, 18.459], [7.773, 7.285, 22.857], [4.272, 5.911, 24.329], [7.318, 4.77, 19.566], [0.619, 8.47, 18.301], [2.524, 9.868, 23.962], [4.275, 8.719, 24.389], [9.522, 0.621, 22.378], [0.849, 2.784, 19.094], [7.548, -0.144, 17.984], [10.791, 0.13, 18.379], [0.728, 6.568, 20.826], [6.039, 2.321, 18.474], [9.289, 0.443, 16.956], [4.274, 0.661, 24.332], [2.524, 8.401, 22.57], [1.204, 3.94, 15.507], [6.025, 5.877, 22.376], [2.649, 6.01, 20.341], [4.274, 2.036, 22.862], [9.524, 3.146, 22.573], [6.024, 4.62, 23.958], [7.771, 3.471, 24.388], [4.272, 7.287, 22.859], [7.92, 8.623, 19.039], [7.773, 8.719, 24.384], [3.979, 8.456, 18.451], [5.196, 5.766, 15.401], [0.775, 3.468, 24.388], [8.183, 1.823, 20.042], [6.025, 9.87, 23.961], [9.526, 8.398, 22.57], [0.771, 5.909, 24.338], [4.12, 3.2, 19.115], [4.271, 7.268, 20.696], [9.527, 5.87, 22.377], [9.555, 0.335, 20.392], [2.518, 5.875, 22.379], [4.275, 3.47, 24.387], [9.778, 4.053, 19.562], [8.914, 6.588, 16.744], [0.774, 7.281, 22.863], [7.387, 6.954, 18.052], [6.003, 6.331, 19.814], [9.902, 8.88, 19.854], [0.775, 8.718, 24.389], [7.773, 5.912, 24.329], [8.075, 10.252, 15.119], [2.524, 4.619, 23.961], [7.773, 2.033, 22.863], [7.808, 9.868, 20.656], [2.282, 7.642, 19.195], [0.774, 2.033, 22.862], [6.024, 3.153, 22.567], [5.852, 8.61, 19.321], [4.396, 1.97, 20.676], [0.579, 1.74, 20.705], [6.027, 0.627, 22.38], [9.524, 4.618, 23.961], [0.772, 0.658, 24.333], [8.88, 5.01, 13.821], [6.014, 0.521, 20.026], [8.458, 4.65, 16.828], [9.827, 6.623, 11.853], [5.998, 0.991, 16.65], [6.627, 5.605, 13.869], [2.369, 0.593, 16.72], [0.241, 0.775, 15.58], [3.197, 3.715, 12.772], [4.496, 4.063, 17.299], [2.297, 9.016, 17.226], [4.461, -0.133, 17.87], [2.258, 0.53, 12.096], [9.931, 2.395, 17.683], [2.157, 4.254, 19.516], [2.56, 2.096, 18.259], [5.303, 9.43, 14.85], [2.475, 10.01, 14.443], [4.126, 0.035, 13.59], [9.653, 3.303, 15.397], [7.954, 1.982, 16.405], [7.327, 8.989, 13.939], [0.397, 0.225, 13.51], [1.019, 8.858, 11.553]]}, "run_times": ["melt and quench of 2 cells with the learned potential PET-MAD, 64 runs (167 atoms): 3,577 to 6,317 s each on 4 vCPUs (AMD EPYC, Intel Xeon).", "r²SCAN relaxation in VASP, 128 runs (167 atoms): 1,064 to 16,756 s each on 16 vCPUs (AMD EPYC, Intel Xeon).", "HSE06 single point in VASP, 4 runs (167 atoms): 1,799 to 2,546 s each on 16 vCPUs (AMD EPYC)."]}